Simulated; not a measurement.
{"formula": "CsAg2PSe4", "space_group": "I222", "property": "spin–orbit splittings at the band edges", "method": {"name": "r²SCAN with spin–orbit coupling", "program": "dft", "known_error": "In our tests on 11 semiconductors with no atom heavier than tellurium, r²SCAN's split-off energies were typically 5% under the measured ones (in Carrier and Wei, arXiv:cond-mat/0403409), while its gaps are usually too narrow, and its spin splittings have had only one test against measurement (Sakano et al., arXiv:1205.3005)."}, "notes": ["The bands, and so the gap, were made self-consistent with spin–orbit coupling, with no atom moved.", "Coordinates of k are in the reciprocal axes of the conventional cell.", "The remaining notes are on the crystal's structure and ground state.", "r²SCAN+rVV10 puts Cu's and Ag's filled d levels too high, so such a compound's gap is typically 0.6 to 1.1 eV too narrow, and can close."], "structure": {"cell": {"a": 6.743, "b": 7.748, "c": 8.732}, "sites": [["Cs", "2a", 0, 0, 0], ["Ag", "4j", 0, 0.5, 0.1731], ["P", "2c", 0, 0, 0.5], ["Se", "8k", 0.184, 0.1743, 0.3563]], "relaxed_in": "r²SCAN+rVV10", "starting_structure": "a calculated one from the Alexandria database"}, "values": {"r²SCAN_gap_without_the_coupling_eV": 1.04, "r²SCAN_gap_with_the_coupling_eV": 1.04, "valence_top_at": "zone-boundary point k = (0, 0, 1)", "conduction_bottom_at": "zone-boundary point k = (0, 0, 1)", "valence_spin_splitting_meV": 0, "valence_spin_splitting_coefficient_α_eV_Å": 0.08, "conduction_spin_splitting_meV": 0, "conduction_spin_splitting_coefficient_α_eV_Å": "under 0.05"}, "ground_state": {"method": "r²SCAN+rVV10", "program": "dft", "energy_above_hull_meV_per_atom": 41, "magnetic_order": "none"}, "notes_on_the_results": {"notes": ["Without the coupling, neither edge is a threefold level that lies clear of the other bands, so no split-off energy is given.", "Spins at the valence edge: the band's two branches lie within 1 meV of each other. Near the zone-boundary point k = (0, 0, 1) they part by 2αk, with a linear coefficient α of 0.08 eV Å across [0 0 1] and next to nothing along it. The spins turn the opposite way to k as k goes round the point, in Dresselhaus's pattern. Their component along any one axis makes up at most 52% of their squared length, with each direction of k weighted by its splitting squared. Rashba's pattern makes up 0% of the spins' squared length, with the same weights.", "Spins at the conduction edge: the band's two branches lie within 1 meV of each other. Near the zone-boundary point k = (0, 0, 1) they have no splitting that is linear in k, or one with a coefficient under 0.05 eV Å. The fit gives about 0.020, which is too small to be resolved here."]}, "run_times": {"this_property": ["r²SCAN single point, 2 runs (8 atoms): 11 s (45 k-points) and 39 s (192 k-points) on 4 vCPUs (Intel Xeon).", "r²SCAN single point with band energies, 2 runs (8 atoms, 45 k-points): 16 s (bands at 4 k-points) and 42 s (bands at 51 k-points) on 4 vCPUs (Intel Xeon).", "r²SCAN+SOC single point with band energies (8 atoms, 45 k-points, with a search for the band edges over many further k-points): 58 s on 16 vCPUs (Intel Xeon).", "Together these used 23 vCPU-minutes."]}}